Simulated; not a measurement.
{"formula": "NiSi3P2", "space_group": "P1", "property": "plasma frequency and Fermi velocity", "method": {"name": "r²SCAN", "program": "The DFT code and BoltzTraP2 26.3.1", "known_error": "In our tests on 28 metals, its plasma frequencies missed the measured ones by 13% in the median and were mostly too high, most of all in the magnets Fe and FeSn, at 1.7 and 2.6 times the measured."}, "notes": ["BoltzTraP2 interpolated the bands from 1604 irreducible k-points. The sums over the Fermi surface are at 300 K, without spin–orbit coupling. The plasma frequency is Drude's, unscreened. All electrons are taken to have one mean free path λ, which isn't calculated. Correlations that make electrons heavier are left out."], "caution": "Some of these results are doubtful; see the notes after them.", "structure": {"cell": {"a": 4.709, "b": 5.372, "c": 7.864, "alpha": 92.11, "beta": 92.93, "gamma": 108.51}, "sites": [["Ni", "1a", 0, 0, 0], ["Ni", "1a", 0.1491, 0.2833, 0.4415], ["Si", "1a", 0.1958, 0.7326, 0.8462], ["Si", "1a", 0.3063, 0.0297, 0.2472], ["Si", "1a", 0.4903, 0.2982, 0.669], ["Si", "1a", 0.7238, 0.6192, 0.1101], ["Si", "1a", 0.8249, 0.2358, 0.1997], ["Si", "1a", 0.8297, 0.8963, 0.5126], ["P", "1a", 0.3292, 0.3876, 0.9261], ["P", "1a", 0.4324, 0.6653, 0.3302], ["P", "1a", 0.6549, 0.9761, 0.7687], ["P", "1a", 0.9509, 0.5442, 0.5979]], "relaxed_in": "r²SCAN", "starting_structure": "a calculated one from the Alexandria database"}, "values": {"plasma_frequency_eV": 0.83, "rms_fermi_velocity_1e5_m_per_s": 3.56, "resistivity_times_mean_free_path_1e-16_ohm_m2": 264, "lowest_plasma_frequency_eV": 0.59, "highest_plasma_frequency_eV": 0.97, "resistivity_times_mean_free_path_along_best_axis_1e-16_ohm_m2": 210, "resistivity_times_mean_free_path_along_worst_axis_1e-16_ohm_m2": 442}, "ground_state": {"method": "r²SCAN", "program": "dft", "energy_above_hull_meV_per_atom": 53, "magnetic_order": "none"}, "notes_on_the_results": {"notes": ["The plasma frequency is 0.97 eV at 20° from [1−1−1], 0.88 at 14° from [101] and 0.59 at 23° from [11−1], with a root mean square of 0.83. On their own k-mesh, these sums have 0.033 states per eV and atom at the Fermi level.", "The resistivity times λ is 210 × 10⁻¹⁶ Ω m² at 21° from [1−1−1], 230 at 16° from [101] and 442 at 21° from [11−1], with a harmonic mean of 264.", "In this method it has few carriers, whose number rests on a slight overlap of the bands, so these figures are only rough."]}, "run_times": {"this_property": ["r²SCAN single point with band energies, 5 runs (12 atoms, 252 k-points): from 21 s (bands at 202 k-points) to 65 s (bands at 1,604 k-points) on 16 vCPUs (AMD EPYC), summing to 2.8 min.", "BoltzTraP2, band interpolation and Boltzmann transport, 3 runs (12 atoms, 3 bands): from 3 s (202 irreducible k-points) to 9 s (1,604 irreducible k-points) on 4 vCPUs (AMD EPYC), summing to 16 s.", "Together these used 45 vCPU-minutes."]}}